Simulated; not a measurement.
{"formula": "Ba5RhPd", "space_group": "C2/c", "property": "relaxed structure and formation energy", "method": {"name": "r²SCAN", "program": "dft", "known_error": "On alloys and other crystals with few anions or none in our tests, it missed measured formation enthalpies by 0.05 eV per atom and volumes by 1.5% on average. Its competing phases and elements may have used any of our builds. Put on one zero, their energies agreed within 0.13 meV per atom in nine of ten, but about one magnetic run in fifty ended in another state."}, "notes": ["A learned potential took the relaxation's first steps, and DFT finished it. No distortion of lower symmetry was looked for, except any that an order of spins or orbitals brings, so the crystal may be unstable against one.", "The hull is built from a list of measured and predicted phases of these elements, in the same method. Most of those were relaxed by a learned potential and then loosely by DFT, which in a few left the potential's cell as it was.", "In our tests the cohesive energies of 22 transition metals missed by 0.4 eV per atom on average, and a compound carries its elements' errors in proportion.", "The states at the Fermi level are averaged over about 0.1 eV.", "A label such as Ba1 counts that element's sites, in the structure's order.", "The formation energy is relative to bcc Ba, fcc Rh and fcc Pd (ferromagnetic in r²SCAN, unlike the real metal; the moments lower that metal by about 10 meV per Pd atom).", "Our list of phases has no other structure of this formula, so none was compared."], "values": {"formation_energy_eV_per_atom": -0.23, "energy_above_hull_meV_per_atom": 92, "cohesive_energy_eV_per_atom": 3.05, "band_gap_eV": 0.0, "states_at_fermi_level_per_eV_per_atom": 0.68, "unenhanced_sommerfeld_coefficient_mJ_per_K2_per_mol_of_atoms": 1.61, "density_g_per_cm3": 4.5, "volume_Å3_per_atom": 47.27, "magnetic_order": "none", "dimensions_of_bonding": 3, "is_polar": false, "nearest_neighbours_Å": {"Ba–Rh": 2.85, "Ba–Pd": 3.04}, "neighbours": {"Ba1": "1 Pd at 3.19 Å and 2 Rh at 3.38 Å", "Ba2": "1 Rh at 2.85 Å and 1 Pd at 3.29 Å (Rh–Ba–Pd 116°)", "Ba3": "1 Rh at 2.97 Å and 1 Pd at 3.04 Å (Rh–Ba–Pd 99°)", "Rh": "6 Ba (2 at 2.85, 2 at 2.97 and 2 at 3.38 Å) [octahedron, uneven bonds, angles 84 to 96°]", "Pd": "5 Ba (2 at 3.04, 1 at 3.19 and 2 at 3.29 Å)"}, "lowest_mixture_of_other_formulas": [{"formula": "Ba3Rh", "space_group": "C2/m", "share_of_atoms": 0.571, "formation_energy_eV_per_atom": -0.224, "structure_is_by_analogy": true}, {"formula": "Ba2Pd", "space_group": "R3m", "share_of_atoms": 0.429, "formation_energy_eV_per_atom": -0.452, "structure_is_from": "OQMD"}], "energy_above_that_mixture_meV_per_atom": 92}, "structure": {"cell": {"a": 11.839, "b": 10.212, "c": 11.635, "beta": 109.81}, "sites": [["Ba", "4e", 0, 0.7395, 0.25], ["Ba", "8f", 0.1138, 0.3058, 0.1544], ["Ba", "8f", 0.1874, 0.0316, 0.5032], ["Rh", "4c", 0.25, 0.25, 0], ["Pd", "4e", 0, 0.0518, 0.25]], "relaxed_in": "r²SCAN", "before_relaxation": {"source": "a calculated one from the Alexandria database", "space_group": "C2/c", "cell": {"a": 11.885, "b": 10.098, "c": 11.895, "beta": 110.85}, "sites": [["Ba", "4e", 0, 0.7434, 0.25], ["Ba", "8f", 0.1077, 0.3167, 0.1486], ["Ba", "8f", 0.1871, 0.0377, 0.5089], ["Rh", "4c", 0.25, 0.25, 0], ["Pd", "4e", 0, 0.0633, 0.25]]}}, "notes_on_the_results": {"notes": ["No moments survive from a start with parallel spins."]}, "run_times": {"relaxation_and_ground_state": ["The learned potential PET-MAD, first guess at the structure, which DFT may not use (14 atoms): 21 s on 4 vCPUs (AMD EPYC).", "r²SCAN single point (14 atoms, 16 k-points, spin-polarised): 1.9 min on 4 vCPUs (Intel Xeon).", "r²SCAN single point, 2 runs (14 atoms, 63 k-points, light settings): 6 s and 21 s (spin-polarised) on 16 vCPUs.", "r²SCAN relaxation, 2 runs (14 atoms): 19 s (64 k-points, 7 steps) and 20 s (147 k-points, 2 steps) on 16 vCPUs (AMD EPYC).", "r²SCAN single point with band energies (14 atoms, 64 k-points, bands at 125 k-points): 87 s on 16 vCPUs (Intel Xeon).", "Together these used 50 vCPU-minutes."]}}